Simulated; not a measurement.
{"formula": "TiSn3O8", "space_group": "Immm", "property": "pair of antisites", "of": {"defect": "Sn and Ti on each other's sites", "charge": 0}, "method": {"name": "r²SCAN supercell, relaxed in a fixed cell", "program": "dft", "known_error": "It wasn't checked against measurement; in seven tests a larger cell changed it by up to 0.34 eV, and may change it by more where the two atoms aren't neighbours or leave their sites."}, "notes": ["Two nearby atoms of unlike elements, from among Sn and Ti, were exchanged in a supercell of 96 atoms that repeats every 11.3 Å, and all atoms were relaxed in the fixed cell.", "Only the neutral defect was calculated, though in a crystal with a gap a charged one may cost less.", "An element's sites are numbered in the order in which the structure lists them.", "The values leave out spin–orbit coupling.", "The remaining notes are on the crystal's structure and ground state.", "The gap in r²SCAN is typically 20 to 30% too narrow, by our tests."], "values": {"energy_to_exchange_two_nearby_atoms_eV": -0.2}, "structure": {"cell": {"a": 6.291, "b": 6.669, "c": 6.681}, "sites": [["Ti", "2a", 0, 0, 0], ["Sn", "2b", 0, 0.5, 0.5], ["Sn", "4f", 0.2492, 0.5, 0], ["O", "4g", 0, 0.2997, 0], ["O", "4h", 0, 0.1964, 0.5], ["O", "8m", 0.2392, 0, 0.1906]], "relaxed_in": "r²SCAN", "starting_structure": "an ordered model of a disordered alloy, made by putting other elements into a structure from the Materials Project or the Crystallography Open Database and relaxing it with the learned potential PET-OMat"}, "ground_state": {"method": "r²SCAN", "program": "dft", "energy_above_hull_meV_per_atom": 28, "magnetic_order": "none"}, "notes_on_the_results": {"notes": ["The cheapest pair is Sn1–Ti (3.15 Å), whose exchange takes −0.20 eV. Since that is below zero, the crystal is lower with some atoms exchanged than in this order.", "The mean distance to the atoms that were nearest to each site goes from 2.06 to 1.98 Å with Ti on Sn1's site (6 O) and from 1.98 to 2.06 Å with Sn on Ti's site (6 O).", "The crystal's gap in r²SCAN is 2.47 eV, and the swap leaves no level deep in it, and no free electrons or holes.", "A learned potential (PET-OMat) gave DFT its first guesses, and found no other low minimum by pushing the atoms around this pair, leaving aside any in which it goes back. Also relaxed: Sn2–Ti (3.68 Å), 0.20 eV higher."]}, "run_times": {"this_property": ["The learned potential PET-OMat, relaxations of a supercell with an antisite pair (96 atoms, 2 defect positions): 67 s on 16 vCPUs (AMD EPYC).", "r²SCAN relaxation in a fixed cell, 3 runs (96 atoms, 4 k-points): from 23 s (4 steps) to 29 s (5 steps) on 16 vCPUs (AMD EPYC), summing to 79 s.", "r²SCAN single point, 5 runs (96 atoms): from 27 s to 41 s (both of those: 4 k-points, spin-polarised) on 16 vCPUs (AMD EPYC), summing to 2.9 min.", "r²SCAN single point, 2 runs (12 atoms): 6 s (128 k-points) and 10 s (32 k-points) on 4 vCPUs.", "Together these used 86 vCPU-minutes.", "Its runs, timed or not, include those on the perfect crystal."]}}